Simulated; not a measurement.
{"formula": "InN", "space_group": "F-43m", "property": "plasma frequency and Fermi velocity", "method": {"name": "r²SCAN", "program": "The DFT code and BoltzTraP2 26.3.1", "known_error": "In our tests on 28 metals, its plasma frequencies missed the measured ones by 13% in the median and were mostly too high, most of all in the magnets Fe and FeSn, at 1.7 and 2.6 times the measured."}, "caution": "Some of these results are doubtful; see the notes after them.", "values": {"plasma_frequency_eV": null, "rms_fermi_velocity_1e5_m_per_s": null, "resistivity_times_mean_free_path_1e-16_ohm_m2": null}, "structure": {"cell": {"a": 4.999}, "sites": [["In", "4a", 0, 0, 0], ["N", "4c", 0.25, 0.25, 0.25]], "relaxed_in": "r²SCAN", "starting_structure": "a calculated one from the Open Quantum Materials Database"}, "ground_state": {"method": "r²SCAN", "program": "dft", "energy_above_hull_meV_per_atom": 13, "magnetic_order": "none"}, "notes_on_the_results": {"notes": ["BoltzTraP2 interpolated the bands from 1330 irreducible k-points. The sums over the Fermi surface are at 300 K, without spin–orbit coupling. The plasma frequency is Drude's, unscreened. All electrons are taken to have one mean free path λ, which isn't calculated. Correlations that make electrons heavier are left out. The figures below failed a check, so they are only a guide, and aren't given as values.", "The plasma frequency is 0.21 eV in all directions. The root-mean-square velocity is 4.45 × 10⁵ m/s.", "The resistivity times λ is 7500 × 10⁻¹⁶ Ω m² in all directions. A product of over 999 isn't given as a value, since it is only rough, and the k-mesh's noise can make it far too low.", "With under 0.02 states per eV and atom at the Fermi level the sums are unsure, since the k-meshes may miss or misjudge such small pockets of carriers. The valence and conduction bands overlap by next to nothing, if at all, so the number of carriers depends strongly on the temperature.", "These figures aren't quite converged: between the two densest k-meshes that were used, the plasma frequency differs by 5%.", "These figures fail our check of the slopes at some points, where the interpolated ones are about 8% too steep.", "The remaining notes are on the crystal's structure and ground state.", "The crystal lies 13 meV per atom above another structure of this formula, a measured one (COD 1010169) in space group P6_3mc.", "The ground state's bands, in r²SCAN, touch or overlap only slightly, and that functional can close a real gap."]}, "run_times": {"this_property": ["r²SCAN single point with band energies, 7 runs (2 atoms, 11×11×11 k-mesh): from 4 s (bands at 84 k-points) to 25 s (bands at 1,330 k-points) on 4 vCPUs, summing to 60 s.", "BoltzTraP2, band interpolation and Boltzmann transport, 4 runs (2 atoms, 4 bands): from 5 s (220 irreducible k-points) to 24 s (1,330 irreducible k-points) on 4 vCPUs (Intel Xeon), summing to 43 s.", "Together these used 6.9 vCPU-minutes."]}}